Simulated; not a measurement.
{"formula": "Zn2P2S6", "space_group": "C2/m", "property": "relaxed structure and ground state", "method": {"name": "optB86b-vdW", "program": "VASP 6.6.1", "in_general": "The crystal is relaxed with density functional theory in VASP, a plane-wave PAW code, using optB86b-vdW, a nonlocal van der Waals functional, with spin. DFT starts from a learned potential's guess (PET-MAD or PET-OMat) where that lies near the starting structure, and from the starting structure too where the guess goes far. A few collinear magnetic orders are tried wherever a moment survives, and the relaxation keeps the starting symmetry unless such an order lowers it. All this is at 0 K, for perfectly ordered crystals, without zero-point energy, spin–orbit coupling or a Hubbard U. VASP gives the energies, forces and stresses, and our own optimiser moves the atoms and the cell, with the stress corrected for the finite cutoff."}, "notes": ["Its formula, as written here, counts as 2 formula units."], "structure": {"cell": {"a": 5.962, "b": 10.325, "c": 6.739, "beta": 107.04}, "sites": [["Zn", "4g", 0, 0.1676, 0], ["P", "4i", 0.4429, 0, 0.8284], ["S", "4i", 0.2495, 0, 0.249], ["S", "8j", 0.2492, 0.3337, 0.2508]], "relaxed_in": "optB86b-vdW", "starting_structure": "a calculated one from the Materials Project", "before_relaxation": {"space_group": "C2/m", "cell": {"a": 6.011, "b": 10.41, "c": 7.493, "beta": 105.37}, "sites": [["Zn", "4g", 0, 0.167, 0], ["P", "4i", 0.4493, 0, 0.847], ["S", "4i", 0.245, 0, 0.2236], ["S", "8j", 0.2384, 0.3355, 0.2238]]}}, "values": {"volume_Å3_per_atom": 19.83, "density_g_per_cm3": 3.22, "formation_energy_eV_per_atom": -0.449, "band_gap_eV": 1.94, "least_direct_gap_eV": 2.37, "magnetic_order": "none"}, "notes_on_the_results": {"notes": ["Relaxed Zn₂P₂S₆ (its formula unit is taken as ZnPS₃): space group C2/m, 10 atoms in the primitive cell, 19.83 Å³ per atom, 3.22 g/cm³", "Neighbours: Zn has 6 S at 2.56 Å [ZnS₆ octahedron, angles 84 to 96°]. P has 3 S at 2.05 Å and 1 P at 2.21 Å. S1 has 1 P at 2.05 Å and 2 Zn at 2.56 Å. S2 has 1 P at 2.05 Å and 2 Zn at 2.56 Å. The shortest Zn–Zn distance is 3.43 Å.", "The strongest bonds, judged by their lengths, form layers, and the shortest contact between those is P–S at 3.73 Å.", "Formation energy: −0.449 eV per atom, from hcp Zn (space group P6_3/mmc), black P (space group Cmce; measured enthalpies usually start from red P or else from white P, which lies higher) and orthorhombic S₈ (space group Fddd).", "Magnetism: no moments survive from a start with parallel spins.", "Band gap (optB86b-vdW): 1.94 eV, indirect, from a point near k = (0.33, 0.98, −0.39) to Γ. The least direct gap is 2.37 eV, at a point near k = (0.28, 1, −0.31). Here k is in the reciprocal axes of the conventional cell."]}, "run_times": {"this_calculation": ["VASP, optB86b-vdW single point (10 atoms, 3×3×3 k-mesh, spin-polarised, light settings): 35 s on 16 vCPUs (AMD EPYC).", "The learned potential PET-OMat, finite-difference Hessian to precondition DFT's relaxation, 2 runs (10 atoms): 8 to 9 s each on 4 vCPUs (AMD EPYC).", "VASP, optB86b-vdW relaxation, 2 runs (10 atoms): 1.8 min (100 k-points, 3 steps) and 2.6 min (3×3×3 k-mesh, 5 steps) on 16 vCPUs.", "VASP, optB86b-vdW single point with band energies (10 atoms, 48 k-points, bands at 210 k-points): 3.0 min on 16 vCPUs (Intel Xeon).", "Together these used 2.2 vCPU-hours."]}}